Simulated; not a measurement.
{"formula": "LiAgF4", "space_group": "C2/m", "property": "relaxed structure and formation energy", "method": {"name": "r²SCAN", "program": "dft", "known_error": "On oxides and halides in our tests, it missed measured formation enthalpies by 0.07 eV per atom and volumes by 1% on average. Its competing phases and elements may have used any of our builds. Put on one zero, their energies agreed within 0.13 meV per atom in nine of ten, but about one magnetic run in fifty ended in another state."}, "notes": ["A learned potential took the relaxation's first steps, and DFT finished it. No distortion of lower symmetry was looked for, except any that an order of spins or orbitals brings, so the crystal may be unstable against one.", "The hull is built from a list of measured and predicted phases of these elements, in the same method. Most of those were relaxed by a learned potential and then loosely by DFT, which in a few left the potential's cell as it was.", "In our tests the cohesive energies of 22 transition metals missed by 0.4 eV per atom on average, and a compound carries its elements' errors in proportion.", "A label such as F1 counts that element's sites, in the structure's order.", "The formation energy is relative to bcc Li, fcc Ag and F₂ molecules.", "The relaxed crystal is itself among the listed phases, one from the Materials Project.", "In our tests on oxides and fluorides of Cu or Ag that is beyond divalent, the gap in r²SCAN was typically 45 to 65% narrower than HSE06's, which may itself be too wide."], "structure": {"cell": {"a": 6.662, "b": 6.342, "c": 3.511, "beta": 98.22}, "sites": [["Li", "2a", 0, 0, 0], ["Ag", "2d", 0, 0.5, 0.5], ["F", "4h", 0, 0.196, 0.5], ["F", "4i", 0.2916, 0, 0.058]], "relaxed_in": "r²SCAN", "before_relaxation": {"source": "a calculated one from the Materials Project", "space_group": "C2/m", "cell": {"a": 6.657, "b": 6.321, "c": 3.473, "beta": 98.07}, "sites": [["Li", "2a", 0, 0, 0], ["Ag", "2d", 0, 0.5, 0.5], ["F", "4h", 0, 0.1946, 0.5], ["F", "4i", 0.2899, 0, 0.0557]]}}, "values": {"formation_energy_eV_per_atom": -1.879, "energy_above_hull_meV_per_atom": 10, "cohesive_energy_eV_per_atom": 3.21, "band_gap_eV": 1.32, "gap_is_direct": false, "least_direct_gap_eV": 1.61, "density_g_per_cm3": 4.32, "volume_Å3_per_atom": 12.23, "magnetic_order": "none", "dimensions_of_bonding": 3, "is_polar": false, "nearest_neighbours_Å": {"Li–F": 1.92, "Ag–F": 1.93}, "neighbours": {"Li": "6 F (2 at 1.92 and 4 at 2.15 Å) [LiF₆ octahedron, uneven bonds, angles 71 to 109°]", "Ag": "6 F (4 at 1.93 and 2 at 2.56 Å)", "F1": "1 Ag at 1.93 Å and 2 Li at 2.15 Å", "F2": "1 Li at 1.92 Å and 2 Ag at 1.93 and 2.56 Å"}, "shortest_distances_of_other_pairs_Å": {"Li–Li": 3.51, "Ag–Ag": 3.51, "Li–Ag": 3.54}, "lowest_mixture_of_other_formulas": [{"formula": "Li4Ag3F12", "space_group": "Im-3", "share_of_atoms": 0.528, "formation_energy_eV_per_atom": -2.062, "structure_is_from": "Alexandria"}, {"formula": "Li2AgF6", "space_group": "P4_2/mnm", "share_of_atoms": 0.25, "formation_energy_eV_per_atom": -1.977, "structure_is_from": "the Materials Project"}, {"formula": "AgF3", "space_group": "R-3c", "share_of_atoms": 0.222, "formation_energy_eV_per_atom": -1.162, "structure_is_from": "our own calculations"}], "energy_above_that_mixture_meV_per_atom": -38}, "notes_on_the_results": {"notes": ["Through its 6 F, Li shares edges with 2 Li, and corners with 8 Ag. Through its 6 F, Ag shares edges with 2 Ag, and corners with 8 Li.", "The crystal lies 10 meV per atom above another structure of this formula, one built by analogy with a form of LiAuF₄, in space group C2/c. That structure has a formation energy of −1.888 eV per atom and 12.0 Å³ per atom, and is listed with 24 atoms in its primitive cell. On its own mesh of k-points, that structure's gap is 1.8 eV in r²SCAN.", "No moments survive from a start with parallel spins.", "The band gap is indirect, from the zone-boundary point k = (0.5, 0.5, 0) to the zone-boundary point k = (0, 0, 0.5). The least direct gap lies at a point near k = (0.67, 0, 0.11). Here k is in the reciprocal axes of the conventional cell."]}, "run_times": {"relaxation_and_ground_state": ["The learned potential PET-MAD, first guess at the structure, which DFT may not use (6 atoms): 12 s on 4 vCPUs (AMD EPYC).", "r²SCAN single point, 2 runs (6 atoms): 8 s (144 k-points, spin-polarised) and 12 s (576 k-points) on 4 vCPUs (Intel Xeon).", "r²SCAN relaxation (6 atoms, 144 k-points, 6 steps): 18 s on 4 vCPUs (Intel Xeon).", "r²SCAN single point with band energies, 2 runs (6 atoms, 144 k-points): 7 s (bands at 51 k-points) and 10 s (bands at 235 k-points) on 4 vCPUs (Intel Xeon).", "Together these used 4.5 vCPU-minutes."]}}